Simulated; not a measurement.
{"title": "the first reaction of ClF near the Si–Si dimer bond of (*Si)₂(*SiCl)SiCl, on Si(100)-(2×1), with one Cl on each dimer atom", "sort": "an etchant's first reaction at a bond", "process": "chemical etching, by neutral molecules or atoms in a vacuum, with no ions, light or solvent", "equation": "the surface + ClF(g) → Cl (on its neighbour Si41 and a further Si46) + F (on the site's own Si49), with the surface's Si48–Si49 parted, and Si48–Cl73 formed", "notation": "A star marks an atom that is bound to the rest of the solid, a dot a dangling bond, and (g) one molecule or atom in the gas.", "surface": "Si(100)-(2×1), with one Cl on each dimer atom.", "molecules": ["ClF, chlorine monofluoride"], "method": {"slab": "The slab was cut from the bulk crystal, with 7 atomic layers and an H-capped back. The lowest 2 layers and their H are held. For this record DFT relaxed all but the 32 held atoms of the slab's 80 (Si₅₆H₁₆Cl₈), in a periodic cell of 10.87 by 10.87 Å at 90° (1.18 nm²) that is 27.5 Å high. The cell's sides and the held atoms' places were set beforehand, with our DFT code, another plane-wave PAW code.", "dft": "Plane-wave PAW DFT in VASP 6.6.1, with a cutoff of 500 eV, a 2×2 mesh of k-points shifted from Γ by 0.5 and 0.5 of a step, Gaussian smearing of 0.01 eV and a dipole correction. Each gas is one molecule in a box, at the same cutoff. The PAW datasets are VASP's Cl_h, F_GW_new, H_GW and Si, whose projectors are applied in real space on slabs. Structures were converged on r²SCAN+rVV10's own forces, to 0.03 eV/Å unless a doubt says otherwise, by our optimiser, in which a learned potential only chooses the next point. Each energy is then a single point from a fresh start, with its total moment held at a whole number. Where a closed shell on a slab had orbitals that polarise easily, or a narrow gap, a start with opposed moments was tried too, and a triplet if that won, if the gap was narrow or, in r²SCAN+rVV10, if one atom had filled and empty levels close together. A molecule with a small gap was tried at other total moments. Other methods began from r²SCAN+rVV10's moments, and on a slab kept an open shell's total. The lowest state is given, and that search can miss a lower one. The values in HSE06-D3(BJ), rev-vdW-DF2 and RPBE are such single points on r²SCAN+rVV10's structures, and not those methods' own minima or saddles. RPBE has no dispersion term, so can put a state that dispersion binds, as it does a large adsorbed molecule, far too high. Short launches in RPBE start each run, seed its spins, and print the charges of r²SCAN+rVV10's orbitals, which they then hold still. Their energies and forces, of which VASP can warn, aren't used. HSE06's exact exchange is on VASP's coarser grid (PRECFOCK = Fast), which by an estimate puts about 1% of such cases off by 0.02 to 0.05 eV, or over 10% of a small value.", "search": "Paths were searched with the potential PET-MAD (PET-MAD-S 1.6, learned from r²SCAN without spin), with D3(BJ) added. From 3 choices of reacting atoms it relaxed 98 poses with the bonds half made, tried to climb from 16 of them to saddles, and drove the bonds from 10 other starts, and found 13 paths, repeats included. The choices were of these sorts: end on; side on. 2 of the lowest paths were then tried in DFT. The record gives one that runs downhill from the gas if there is one, and otherwise the lowest, preferring those without side reactions. Each saddle has a negative curvature in DFT, and was followed down on both sides. A lower path, or another reaction altogether, may exist. Any barrier between the gas and the path's start wasn't searched for in DFT. Beside those counts, a second search from 35 new starts, with another learned potential, offered DFT no further path. Paths that begin after some other reaction were refused.", "zero_point_terms": "They are harmonic, from the vibrations of 7 atoms at and around the reacting bonds, with all the others held. DFT's are from central differences of 0.03 Å, which soften the turning of an X–H, so that a free H₂'s or HF's reads up to about 200i cm⁻¹. "}, "known_errors": ["Where 17 saddles from the same search were set against experiments, mostly for small molecules on silicon and metals, r²SCAN+rVV10's energy from the gas was off by 0.38 eV on average (70% of their mean size), and too low in 16. Against seven measured activation energies of eliminations from silanes, halodisilanes and germanes in the gas, r²SCAN+rVV10 with zero-point terms was off by 0.18 eV on average (8%), and missed our mark on the changes between like reactions (0.28 eV off, or about 100% of their mean size). On those molecules ωB97M-V (7%) and CCSD(T) (5%) met our marks. The highest step of one atom's removal didn't predict the measured activation energies of eight whole etches of Si and SiO₂, and missed our mark. Three of those, all by halogens or their atoms, had a stage for which no path to a stable product was found, and the other five were off by 0.8 eV on average (about 80%). These checks, and any counts of repeated searches, are from calculations in our DFT code, another code. The quickest 26 of 28 steps that were searched afresh in both codes had the same sort of outcome, though in one a search found only a part of the path. Their r²SCAN+rVV10 barriers and other energies differed by a mean 0.018 eV (under 2%), and by at most 0.05 eV but for two reaction energies (0.13 and 0.28 eV), whose searches probably found different products. The other 2 weren't compared.", "In a random 44 steps with a whole barrier, a harder search from another seed moved that by a mean 0.04 eV (3%), and lowered no highest saddle by over 0.05 eV, but in two it found only a barrier 0.3 or 0.5 eV (5 or 48%) higher. Of eight with a partial or stray path, it lowered one by 1.05 eV (75% of those barriers' mean). Of 11 with no barrier, it gave a saddle in one. ", "Energies are electronic ones, extrapolated to no smearing, with no zero-point, thermal or entropy terms and no spin–orbit coupling. They hold for this slab and coverage, and the slab's size wasn't varied for this case.", "Only this bond was searched, so the etchant may react more easily at another. "], "doubts": ["Some of these results are doubtful; see the notes after them."], "reacting_bonds": {"mechanism_searched": "A search for the cleavage of just this bond found no path from the whole etchant and surface. So this one asked only for one Cl–F bond's parting beside it, and the equation tells what followed. A further try then did find a path for that cleavage, which has a record of its own.", "how_the_search_began": "end on", "bonds_to_break": ["F81–Cl82"], "pairs_that_the_search_drew_together": ["Si49–F81"]}, "outcome": "One saddle was found on the path.", "values": [{"quantity": "barrier", "definition": "The energy of the saddle less that of the adsorbed complex. The path itself starts 0.07 eV above the latter, and no barrier between those two was calculated.", "eV": {"r²SCAN+rVV10": 0.56, "HSE06-D3(BJ)": 1.12, "rev-vdW-DF2": 0.45, "RPBE": 0.89}, "agreement": "The slab's 3 methods with dispersion span 0.67 eV, or 120% of r²SCAN+rVV10's value.", "zero_point_term_to_add_eV": {"r²SCAN+rVV10": -0.04}}, {"quantity": "saddle's energy from the gas", "definition": "The energy of the saddle less that of the reactants apart. It's negative where the saddle lies below the gas's level.", "eV": {"r²SCAN+rVV10": 0.35, "HSE06-D3(BJ)": 0.95, "rev-vdW-DF2": 0.23, "RPBE": 0.99}, "agreement": "The slab's 3 methods with dispersion agree on the sign, and span 0.72 eV, or 206% of r²SCAN+rVV10's value. RPBE, without dispersion, has the same sign as r²SCAN+rVV10.", "zero_point_term_to_add_eV": {"r²SCAN+rVV10": -0.02}}, {"quantity": "reverse barrier", "definition": "The energy of the saddle less that of the path's end.", "eV": {"r²SCAN+rVV10": 3.16, "HSE06-D3(BJ)": 3.56, "rev-vdW-DF2": 2.88, "RPBE": 2.43}, "agreement": "The slab's 3 methods with dispersion span 0.68 eV, or 22% of r²SCAN+rVV10's value.", "zero_point_term_to_add_eV": {"r²SCAN+rVV10": -0.06}}, {"quantity": "largest rise", "definition": "Each method's own largest rise from one state to a later one, between the reactants and the products, among the states that it calculated. In r²SCAN+rVV10 it's from the adsorbed complex to the saddle.", "eV": {"r²SCAN+rVV10": 0.56, "HSE06-D3(BJ)": 1.12, "rev-vdW-DF2": 0.45, "RPBE": 0.99}, "agreement": "The slab's 3 methods with dispersion span 0.67 eV, or 120% of r²SCAN+rVV10's value.", "zero_point_term_to_add_eV": {"r²SCAN+rVV10": -0.04}}, {"quantity": "adsorption energy", "definition": "The energy of the adsorbed complex less that of the reactants apart. It's negative where the gas binds, before it reacts. Only places near the reacting sites were searched.", "eV": {"r²SCAN+rVV10": -0.21, "HSE06-D3(BJ)": -0.17, "rev-vdW-DF2": -0.22, "RPBE": 0.1}, "agreement": "The slab's 3 methods with dispersion agree on the sign, and span 0.05 eV, or 24% of r²SCAN+rVV10's value. RPBE, without dispersion, has the opposite sign to r²SCAN+rVV10.", "zero_point_term_to_add_eV": {"r²SCAN+rVV10": 0.02}}, {"quantity": "reaction energy", "definition": "The energy of the path's end less that of the reactants apart. It's negative where the step releases energy. The product is the minimum in which this path ends, and may not be the lowest.", "eV": {"r²SCAN+rVV10": -2.81, "HSE06-D3(BJ)": -2.6, "rev-vdW-DF2": -2.65, "RPBE": -1.44}, "agreement": "The slab's 3 methods with dispersion agree on the sign, and span 0.21 eV, or 7% of r²SCAN+rVV10's value. RPBE, without dispersion, has the same sign as r²SCAN+rVV10.", "zero_point_term_to_add_eV": {"r²SCAN+rVV10": 0.04}}], "notes": ["HSE06-D3(BJ)'s values, and any that build on them, are less sure for the saddle, where r²SCAN+rVV10's gap is under 0.3 eV, since exact exchange on so few k-points can open a false gap."], "states": {"about": "All of these are r²SCAN+rVV10's, unless a key names another method. An atom's number is its place in the cell, and a bonded neighbour is any atom within about 1.3 times the sum of the covalent radii, which at a saddle can be a mere contact. Energies count from the surface before the step, with any arriving gas far away. An imaginary wavenumber is from DFT's curvature along a direction that the optimiser's model gave, so its size is roughly a lower limit. An atom's moment is that within its Voronoi cell. A slab's gap and edges are those of the whole thin slab at its k-points, surface states and underside included, so they aren't the material's own. Those points omit Γ, so they can overstate even the slab's gap, and serve only to compare states. Where a molecule has no bound empty level, its LUMO is a state of its box. The dipole is the whole cell's, and is positive where its positive end is on top. Bader's charges are left out where their basins were doubtful, and on a slab with covalent bonds between like atoms, where their signs can mislead. Hirshfeld's are on another scale, and are usually several times smaller. ", "in_order": [{"state": "the surface before the step", "is": "a minimum", "bonded_neighbours_Å": {"Si49": "Cl73 2.06, Si41 2.35, Si48 2.35, Si52 2.42"}, "hirshfeld_charges_e": {"Si49": 0.1}, "gap_eV": {"r²SCAN+rVV10": 1.51, "HSE06-D3(BJ)": 1.95}, "band_edges_from_the_vacuum_eV": {"r²SCAN+rVV10": {"highest_filled": -6.21, "lowest_empty": -4.71}, "HSE06-D3(BJ)": {"highest_filled": -6.55, "lowest_empty": -4.6}}, "dipole_e_Å": -0.65}, {"state": "the arriving gas", "is": "a molecule of ClF", "lengths_Å": {"F81–Cl82": 1.63}, "bonded_neighbours_Å": {"F81": "Cl82 1.63", "Cl82": "F81 1.63"}, "hirshfeld_charges_e": {"F81": -0.09, "Cl82": 0.09}, "homo_lumo_gap_eV": {"r²SCAN+rVV10": 3.91, "HSE06-D3(BJ)": 5.49}}, {"state": "the adsorbed complex", "is": "a minimum off the path, the lowest that was found with the gas whole, which may lie at another site", "energy_eV": -0.21, "lengths_Å": {"F81–Cl82": 1.65, "Cl82–Cl76": 2.86, "Cl82–Cl73": 3.55}, "bonded_neighbours_Å": {"Cl73": "Si49 2.05", "Cl76": "Si52 2.08", "F81": "Cl82 1.65", "Cl82": "F81 1.65"}, "hirshfeld_charges_e": {"Cl73": -0.08, "Cl76": -0.06, "F81": -0.11, "Cl82": 0.05}, "gap_eV": {"r²SCAN+rVV10": 1.51, "HSE06-D3(BJ)": 1.95}, "dipole_e_Å": -0.86}, {"state": "the path's start", "is": "a minimum", "energy_eV": -0.14, "lengths_Å": {"F81–Cl82": 1.63, "Si49–F81": 4.54}}, {"state": "the saddle", "is": "a saddle", "energy_eV": 0.35, "lengths_Å": {"F81–Cl82": 1.94, "Si49–F81": 2.68}, "imaginary_wavenumber_per_cm": 264, "bonded_neighbours_Å": {"Si49": "Cl73 2.05, Si48 2.37, Si41 2.37, Si52 2.43", "F81": "Cl82 1.94", "Cl82": "F81 1.94"}, "hirshfeld_charges_e": {"Si49": 0.11, "F81": -0.16, "Cl82": -0.05}, "moments_muB": {"cell": 0.0, "Cl82": 0.38, "F81": 0.12}, "gap_eV": {"r²SCAN+rVV10": 0.0, "HSE06-D3(BJ)": 0.04}, "dipole_e_Å": -0.87}, {"state": "the path's end", "is": "a minimum", "energy_eV": -2.81, "lengths_Å": {"F81–Cl82": 3.2, "Si49–F81": 1.59}, "bonded_neighbours_Å": {"Si49": "F81 1.59, Cl73 2.19, Si41 2.31, Si52 2.38", "F81": "Si49 1.59", "Cl82": "Si41 2.63, Si46 2.71"}, "hirshfeld_charges_e": {"Si49": 0.25, "F81": -0.17, "Cl82": -0.2}, "gap_eV": {"r²SCAN+rVV10": 1.5, "HSE06-D3(BJ)": 1.95}, "dipole_e_Å": -0.7, "other_bonds_since_the_reactants": "Si41–Cl82, Si46–Cl82 and Si48–Cl73 formed, and Si48–Si49 parted"}]}, "structures": {"about": "Positions in Å of the reacting groups and the atoms that hold them, with the vacuum along +z. The minima and saddles are r²SCAN+rVV10's. The slab is periodic in its plane, so two bonded atoms may be printed a cell apart.", "the path's start": "Si41 4.14 6.73 13.72; Si46 1.29 9.58 13.71; Si48 1.43 4.01 13.72; Si49 3.23 4.93 14.94; Si52 4.94 3.22 14.93; Cl73 2.74 5.43 16.87; F81 5.58 5.28 18.81; Cl82 4.75 6.07 19.97", "the saddle": "Si41 4.15 6.72 13.77; Si46 1.29 9.58 13.71; Si48 1.44 4.01 13.70; Si49 3.20 4.92 15.00; Si52 4.92 3.20 15.00; Cl73 2.33 5.47 16.77; F81 5.36 5.42 16.52; Cl82 5.37 5.44 18.46", "the path's end": "Si41 4.18 6.85 13.85; Si46 1.36 9.48 13.88; Si48 1.12 3.85 13.61; Si49 3.89 5.12 15.35; Si52 5.09 3.10 14.96; Cl73 1.71 4.94 15.51; F81 4.18 5.46 16.87; Cl82 2.80 8.10 15.71"}, "notes_on_the_results": {"doubts": ["By the path's end, Si48–Si49 parted too. The search didn't ask for that, and the energies include it.", "In the path's end Cl73 bridges Si48 and Si49, which the equation doesn't show.", "In the saddle the slab has no gap over its k-points, as where a carrier spreads through it, so its total moment is only the one that was imposed. "]}, "run_times": ["search for the step's paths with the learned potential PET-MAD and D3(BJ), 2 runs (82 atoms): 1,015 to 5,263 s each on 16 vCPUs (AMD EPYC).", "starts for a second search with the learned potential PET-MAD and D3(BJ), 2 runs (82 atoms): 258 to 415 s each on 8 vCPUs (AMD EPYC).", "searches for saddles and their ends with a learned potential, and not DFT, 2 runs (82 atoms): 44 to 92 s each on one shared H100.", "search for the lowest product with the learned potential PET-MAD and D3(BJ) (82 atoms): 176 s on 16 vCPUs (Intel Xeon).", "search for open lines to the bond with the learned potential PET-MAD and D3(BJ) (82 atoms): 710 s on 16 vCPUs (AMD EPYC).", "first guesses at the step's saddles with the learned potential PET-MAD and D3(BJ) (82 atoms): 303 s on 16 vCPUs (AMD EPYC).", "relaxations with a learned potential, and not DFT (82 atoms): 13 s on one shared H100.", "checks of the proposed structures with the learned potential PET-MAD and D3(BJ) (82 atoms): 20 s on 8 vCPUs (AMD EPYC).", "search for an intact product with the learned potential PET-MAD and D3(BJ) (82 atoms): 334 s on 16 vCPUs (AMD EPYC).", "single points of a molecule or a capped cluster in HSE06-D3(BJ), ωB97M-V, r²SCAN+rVV10, in a triple-zeta basis, in PySCF, 4 runs (23 to 25 atoms): 227 to 367 s each on 16 vCPUs (AMD EPYC, Intel Xeon).", "single points of a molecule or a capped cluster in HSE06-D3(BJ), ωB97M-V, r²SCAN+rVV10, in a triple-zeta basis, in PySCF (2 atoms): 13 s on 8 vCPUs (AMD EPYC)."]}